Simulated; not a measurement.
{"formula": "Sr4YZn5", "space_group": "P4/mmm", "property": "plasma frequency and Fermi velocity", "method": {"name": "r²SCAN", "program": "The DFT code and BoltzTraP2 26.3.1", "known_error": "In our tests on 28 metals, its plasma frequencies missed the measured ones by 13% in the median and were mostly too high, most of all in the magnets Fe and FeSn, at 1.7 and 2.6 times the measured."}, "notes": ["BoltzTraP2 interpolated the bands from 1296 irreducible k-points. The sums over the Fermi surface are at 300 K, without spin–orbit coupling. The plasma frequency is Drude's, unscreened. All electrons are taken to have one mean free path λ, which isn't calculated. Correlations that make electrons heavier are left out."], "values": {"plasma_frequency_eV": 4.14, "rms_fermi_velocity_1e5_m_per_s": 5.09, "resistivity_times_mean_free_path_1e-16_ohm_m2": 16.0, "lowest_plasma_frequency_eV": 3.26, "highest_plasma_frequency_eV": 4.52, "resistivity_times_mean_free_path_along_best_axis_1e-16_ohm_m2": 13.4, "resistivity_times_mean_free_path_along_worst_axis_1e-16_ohm_m2": 26.2}, "structure": {"cell": {"a": 3.801, "c": 19.165}, "sites": [["Sr", "2g", 0, 0, 0.19], ["Sr", "2g", 0, 0, 0.3967], ["Y", "1a", 0, 0, 0], ["Zn", "1d", 0.5, 0.5, 0.5], ["Zn", "2h", 0.5, 0.5, 0.0787], ["Zn", "2h", 0.5, 0.5, 0.2946]], "relaxed_in": "r²SCAN", "starting_structure": "a calculated one from the Alexandria database"}, "ground_state": {"method": "r²SCAN", "program": "dft", "energy_above_hull_meV_per_atom": 66, "magnetic_order": "none"}, "notes_on_the_results": {"notes": ["The plasma frequency is 4.52 eV in the ab plane and 3.26 along c, with a root mean square of 4.14. On their own k-mesh, these sums have 0.70 states per eV and atom at the Fermi level.", "The resistivity times λ is 13.4 × 10⁻¹⁶ Ω m² in the ab plane and 26.2 along c, with a harmonic mean of 16.0."]}, "run_times": {"this_property": ["r²SCAN single point with band energies (10 atoms, 162 k-points, bands at 44 k-points): 22 s on 4 vCPUs (AMD EPYC).", "r²SCAN single point with band energies, 8 runs (10 atoms, 162 k-points): from 10 s (bands at 98 k-points) to 39 s (bands at 1,296 k-points) on 16 vCPUs (AMD EPYC), summing to 3.2 min.", "BoltzTraP2, band interpolation and Boltzmann transport, 5 runs (10 atoms, 11 bands): from 7 s (44 irreducible k-points) to 22 s (1,296 irreducible k-points) on 4 vCPUs (AMD EPYC), summing to 56 s.", "Together these used 56 vCPU-minutes."]}}